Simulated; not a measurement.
{"formula": "CoRh3", "space_group": "Imm2", "property": "magnetic ground state among collinear orders", "method": {"name": "r²SCAN", "program": "dft", "known_error": "On metals of V to Ni other than oxides and halides in our tests, it told rightly whether a magnet has a net moment or is an antiferromagnet in 82 of 96, made strong magnets' net moments 14% too large on average, and gave moments to 13 of 22 that have no magnetic order. Its competing phases and elements may have used any of our builds. Put on one zero, their energies agreed within 0.13 meV per atom in nine of ten, but about one magnetic run in fifty ended in another state."}, "notes": ["The moments are spins alone, and a site's is that within a sphere whose radius is about 0.4 of its atom's shortest bond.", "A label such as Rh1 counts that element's sites, in the structure's order.", "Moments that are too large can reverse the polarisation's sign, as they do in iron.", "r²SCAN puts the magnetic metals Cr, Fe and Co too low in energy beside many of their compounds, so one that has been made can seem unstable, most of all where that element is among its competing phases.", "In our tests r²SCAN made most magnetic metals' net moments too large, a few by over half. A weak moment can be several times too large, and even a large one may not be real."], "caution": "Some of these results are doubtful; see the notes after them.", "values": {"magnetic_order": "ferromagnetic", "kind_of_order_is_decided_in_this_method": true, "net_moment_μB_per_formula_unit": 3.66, "magnetisation_T": 0.81, "site_moments_μB": {"Co": 2.27, "Rh1": 0.52, "Rh2": 0.53}, "spin_polarisation_at_fermi_level_percent": -5, "list_of_orders": [{"order": "parallel spins", "energy_meV_per_magnetic_atom": 0}, {"order": "spins opposed in none of the Co–Co pairs at 2.68 Å, half at 4.65 Å and 1/4 at 5.03 Å", "energy_meV_per_magnetic_atom": 45}, {"order": "spins opposed in none of the Co–Co pairs at 2.68 Å, all at 4.65 Å and half at 5.03 Å", "energy_meV_per_magnetic_atom": 100}, {"order": "spins opposed in half of the Co–Co pairs at 2.68 Å, none at 4.65 Å and 1/4 at 5.03 Å", "energy_meV_per_magnetic_atom": 120}, {"order": "spins opposed in all of the Co–Co pairs at 2.68 Å, none at 4.65 Å and half at 5.03 Å", "energy_meV_per_magnetic_atom": 148}]}, "structure": {"cell": {"a": 2.676, "b": 8.515, "c": 4.646}, "sites": [["Co", "2a", 0, 0, 0], ["Rh", "2b", 0, 0.5, 0.0044], ["Rh", "4d", 0, 0.2526, 0.6728]], "relaxed_in": "r²SCAN", "starting_structure": "a calculated one from the Alexandria database"}, "ground_state": {"method": "r²SCAN", "program": "dft", "energy_above_hull_meV_per_atom": 28}, "notes_on_the_results": {"notes": ["By their coarse meshes of k-points, the list's energies can be several meV off.", "The polarisation is averaged over about 0.1 eV, and is negative since it favours the minority spin.", "Another structure of this formula, one built by analogy with a form of FeRh₃, in space group P6_3/mmc, lies 12 meV per atom below the crystal.", "This is the lowest state found from 11 collinear starts. The list's distances and energies, per Co, are from rougher runs with fewer k-points, on the structure relaxed from parallel spins. With the two compared states relaxed and with the full k-points, the best other state of short period (spins opposed in none of the pairs at 2.68 Å, all at 4.65 Å and half at 5.03 Å) lies 96 meV per Co higher. An order that turns over less often, as with two layers up and two down, or unevenly, as with one spin in four, lies closer to parallel spins, at +45 meV per Co with the full k-points, but isn't counted as the best other state. The list leaves out further states, from +127 up."]}}